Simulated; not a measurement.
{"material": "I4/mcm Pt₃Ge(112) on Fm-3m PtIn₂(110)", "family": "joints between two conductors", "design": {"substrate": "PtIn2", "film": "Pt3Ge", "fit": 1}, "method": "One abrupt interface between two stoichiometric slabs in vacuum, at 0 K, with the film strained to the substrate. Indices are on the axes of each space group's standard setting. Each crystal was relaxed beforehand in r²SCAN+rVV10 in VASP. The learned potential PET-MAD ranked its faces and endings, and with D3 chose the arrangement, and but for magnetic metals and some other magnets set the film's thinning and inner displacements and each slab's far face, which DFT holds as they are. r²SCAN+rVV10 in our DFT code (PAW, 480 eV, dipole correction) relaxed up to 6 Å on each side of the interface, and the same atoms of each slab alone, for up to three pairs of endings. The values are those of the pair with the highest work of separation less the cost of its two cuts, which is the potential's less what the bare slabs gain in DFT.", "check_against_measurements": {"summary": "The works were compared with published values for 30 pairs. The 6 pairs of solid elements, whose values rest on estimated surface energies, were 0.27 J/m² off (root mean square), but the 24 of a metal on a carbide, nitride or boride, mostly measured as liquid drops and then raised by 28% (the median by which the solid metals' calculated surface energies exceed their liquids' measured surface tensions), were 1.3 J/m² too high on average, and their differences hardly beat predicting none (1.15 against 1.26 J/m²). The work functions of 41 faces, nearly all of elements, were 0.31 eV off, and 0.11 eV too low on average. Works between other compounds, and the distance, are unchecked. About a fifth of the library was added after this comparison: most of its magnets, ordered alloys and semimetals, every crystal of over 24 atoms, and those with Pr, Nd or a noble gas.", "properties": {"work of separation": {"bar": "missed, with an error in a change of 1.18 J/m², against a bar of 0.45 and 1.44 for predicting no change", "least_change_taken_as_resolved": "1.45 J/m²"}, "contact potential": {"bar": "missed, with an error in a change of 0.41 eV, against a bar of 0.30 and 0.82 for predicting no change", "least_change_taken_as_resolved": "0.45 eV"}}}, "warnings": ["Nothing tests how far the two crystals would react in time, or whether this interface could be grown. Other faces, endings or oxygen contents can give very different values."], "caution": "Some of these results are doubtful; see the notes after them.", "substrate": {"formula": "PtIn2", "space_group": "Fm-3m", "lattice_lengths_A": [6.387, 6.387, 6.387], "face": "(110)", "cells_in_the_ending": 1, "outer_planes_before_relaxing": "PtIn₂, PtIn₂ at 2.3 Å", "on_the_relaxed_bare_face": "each element's outermost atom lies at a depth of 0.0 Å for In and 0.1 Å for Pt", "bare_work_function_eV": 4.48}, "film": {"formula": "Pt3Ge", "space_group": "I4/mcm", "lattice_lengths_A": [5.519, 5.519, 7.98], "face": "(112)", "cells_in_the_ending": 1, "outer_planes_before_relaxing": "Pt₂, Pt at 1.1 Å, Ge₂ at 1.4 Å, Pt at 1.7 Å (the cut goes through a plane of Pt₄, and leaves it partly filled, with Pt₂)", "on_the_relaxed_bare_face": "each element's outermost atom lies at a depth of 0.0 Å for Pt and 0.6 Å for Ge", "note": "The lattice lengths are the unstrained crystal's, and the bare levels the strained film's.", "bare_work_function_eV": 5.05}, "fit": "2 cells of Pt₃Ge(112) on 3 of PtIn₂(110), with [1-10] along [1-1-2], in 86.5 Å² and 134 atoms; the film is strained by +0.2% and −0.9% in the plane and +1.2% along its normal", "values": {"work_of_separation_J_per_m2": 2.58, "shortest_distance_across_A": 2.49, "contact_potential_eV": 0.57}, "standard_errors": {"work_of_separation_J_per_m2": 0.02, "contact_potential_eV": 0.06, "shortest_distance_across_A": 0.05}, "definitions": {"work_of_separation_J_per_m2": "The energy to part the interface into two relaxed slabs, with the film still strained.", "shortest_distance_across_A": "The shortest distance between an atom of the substrate and one of the film.", "contact_potential_eV": "The film's work function less the substrate's, on the bare faces that join.", "standard_errors": "Rough allowances for tied endings, a field in a slab, charge in r²SCAN's bands or a semimetal's gap on the k-mesh. They aren't statistical, and leave out the method's own error."}, "search": ["the learned potential PET-MAD, with D3's dispersion, relaxed 32 placings of 3 pairs of endings, and has a work of separation of 2.79 J/m² for this one", "PtIn₂ ends, before relaxing and in one cell of its face, in PtIn₂, PtIn₂ at 2.3 Å", "Pt₃Ge ends, before relaxing and in one cell of its face, in Pt₂, Pt at 1.1 Å, Ge₂ at 1.4 Å, Pt at 1.7 Å (the cut goes through a plane of Pt₄, and leaves it partly filled, with Pt₂)"], "other_endings": ["in the same DFT with Pt₃Ge ending in Ge, Pt at 0.3 Å, Pt₄ at 1.4 Å, Pt at 2.5 Å (the cut goes through a plane of Ge₂, and leaves it partly filled, with Ge), which ranks 0.13 J/m² behind: contact potential +0.69 eV and work of separation 2.54 J/m², with a bare work function of 5.17 eV for Pt₃Ge and Ge–Pt nearest across (its joined cell's furthest atom, of In, moved 1.09 Å)", "in the same DFT with Pt₃Ge ending in Ge₂, Pt at 0.3 Å, Pt₄ at 1.4 Å, Pt at 2.5 Å, which ranks 0.94 J/m² behind: contact potential +0.50 eV and work of separation 1.86 J/m², with a bare work function of 4.98 eV for Pt₃Ge and Ge–Pt nearest across (its joined cell's furthest atom, of Pt, moved 1.15 Å; less sure, for a slab that may have changed form)", "another pair of endings ties with the first, in this ranking or in the potential's alone, so its values could have come first"], "bonding": "shortest distance across 2.49 Å (Ge–Pt, the film's atom first); contacts within 1.17 times their covalent radii and 0.7 Å of both atoms' shortest: Ge–Pt 2.3 per nm² at 2.49–2.67 Å, Pt–In 18.5 per nm² at 2.64–3.15 Å, Pt–Pt 8.1 per nm² at 2.73–3.18 Å", "structure": {"cell_A": [[4.516, 6.387, 0.0], [-9.032, 6.387, 0.0], [0.0, 0.0, 40.32]], "symbols": "Pt In In Pt In In Pt In In Pt In In Pt In In Pt In In Pt In In Pt In In Pt In In Pt In In Pt In In Pt In In Pt In In Pt In In Pt In In Pt In In Pt In In Pt In In Pt Pt Pt Ge Ge Pt Pt Pt Pt Pt Pt Ge Ge Pt Pt Pt Pt Pt Pt Ge Ge Pt Pt Pt Pt Pt Pt Ge Ge Pt Pt Pt Pt Pt Pt Ge Ge Pt Pt Pt Pt Pt Pt Ge Ge Pt Pt Pt Pt Pt Pt Ge Ge Pt Pt Pt Pt Pt Pt Ge Ge Pt Pt Pt Pt Pt Pt Ge Ge Pt Pt Pt Pt Pt Pt Ge Ge Pt Pt Pt", "substrate_atoms": 54, "positions_from_the_learned_potential_A": [[-2.26, 9.58, 7.04], [-4.52, 11.12, 6.92], [-4.52, 8.03, 6.92], [-4.52, 6.38, 9.16], [-2.26, 7.97, 9.21], [-6.77, 4.8, 9.21], [-2.26, 9.58, 11.44], [-4.52, 11.18, 11.44], [-4.52, 7.98, 11.44], [-4.53, 6.38, 13.64], [-2.25, 7.96, 13.67], [-2.29, 11.19, 13.68], [-2.32, 9.56, 15.88], [-4.57, 11.23, 16.06], [-4.53, 7.97, 15.87], [-4.52, 6.26, 17.98], [-2.38, 7.98, 18.19], [-2.22, 11.01, 18.13], [-6.78, 9.58, 7.04], [-0.0, 4.73, 6.92], [-0.0, 1.64, 6.92], [-4.52, 12.77, 9.16], [-6.78, 7.97, 9.21], [2.26, 4.8, 9.21], [-6.77, 9.58, 11.44], [0.0, 4.79, 11.44], [0.0, 1.6, 11.44], [-4.51, 12.77, 13.68], [-6.78, 8.02, 13.72], [2.27, 4.79, 13.72], [2.26, 3.28, 16.04], [-0.0, 4.89, 16.0], [0.08, 1.62, 15.91], [-8.88, 6.43, 18.24], [-6.58, 7.98, 18.13], [1.82, 4.51, 18.58], [-2.26, 3.19, 7.04], [-4.52, 4.73, 6.92], [-0.0, 8.03, 6.92], [-0.0, 6.38, 9.16], [2.26, 7.97, 9.21], [-2.26, 4.8, 9.21], [-2.26, 3.19, 11.44], [-4.52, 4.79, 11.44], [0.0, 7.98, 11.44], [0.01, 6.39, 13.69], [2.26, 7.97, 13.68], [-2.24, 4.81, 13.67], [-2.21, 3.19, 15.88], [-4.5, 4.71, 15.83], [-0.03, 8.0, 15.97], [-0.06, 6.58, 18.32], [2.37, 7.81, 17.94], [-2.18, 4.73, 18.21], [-5.24, 4.86, 33.4], [-3.32, 2.85, 33.3], [-1.06, 4.18, 32.46], [-3.04, 5.48, 32.68], [-0.84, 8.51, 32.27], [-2.75, 10.0, 32.24], [-0.61, 6.39, 30.99], [-2.81, 2.95, 30.7], [-3.15, 7.48, 31.21], [-4.72, 5.08, 30.76], [-0.94, 8.97, 29.76], [-2.99, 10.28, 29.73], [-4.86, 7.08, 29.35], [-2.38, 5.23, 29.25], [-4.96, 4.78, 28.06], [-2.84, 7.78, 28.06], [-3.04, 2.71, 28.06], [-0.25, 6.66, 28.06], [-0.91, 4.17, 26.86], [-2.9, 5.58, 26.77], [-0.43, 8.62, 26.53], [-2.42, 10.02, 26.43], [-0.41, 6.42, 25.23], [-2.89, 3.09, 25.28], [-3.08, 7.49, 25.28], [-4.83, 5.14, 25.26], [-0.95, 8.99, 24.15], [-3.07, 10.34, 23.84], [-4.87, 6.95, 23.58], [-2.18, 5.19, 23.6], [-5.5, 4.82, 22.53], [-2.87, 7.94, 22.59], [-3.37, 3.04, 22.5], [-0.24, 6.93, 22.34], [-0.38, 4.87, 20.53], [-2.51, 5.86, 21.25], [0.04, 8.37, 20.31], [-2.12, 9.59, 20.43], [-2.04, 2.84, 20.16], [-4.25, 4.58, 20.14], [-0.73, 1.66, 33.4], [-7.84, 6.05, 33.3], [-5.58, 7.38, 32.46], [1.48, 2.29, 32.68], [3.68, 5.32, 32.27], [1.76, 6.8, 32.24], [-5.12, 9.59, 30.99], [-7.32, 6.15, 30.7], [1.37, 4.29, 31.21], [-0.2, 1.89, 30.76], [3.57, 5.78, 29.76], [1.52, 7.09, 29.73], [-0.34, 3.88, 29.35], [-6.9, 8.43, 29.25], [-0.45, 1.59, 28.06], [1.67, 4.59, 28.06], [-7.55, 5.9, 28.06], [-4.77, 9.86, 28.06], [-5.43, 7.37, 26.86], [1.61, 2.38, 26.77], [-4.95, 11.82, 26.53], [2.09, 6.83, 26.43], [-4.98, 9.62, 25.24], [-7.44, 6.22, 25.33], [1.34, 4.27, 25.16], [-0.33, 1.93, 25.18], [3.42, 5.69, 24.06], [1.62, 7.34, 23.92], [-0.31, 3.69, 23.29], [-6.84, 8.36, 23.67], [-0.96, 1.51, 22.33], [1.79, 4.39, 22.24], [-7.87, 6.12, 22.63], [-4.47, 10.13, 21.69], [-4.16, 7.7, 20.26], [-6.33, 8.58, 21.31], [-4.72, 12.33, 20.63], [1.93, 6.46, 20.46], [-6.57, 6.27, 20.26], [0.66, 2.38, 20.02]], "relaxed_positions_A": [[-2.26, 9.58, 7.04], [-4.52, 11.12, 6.92], [-4.52, 8.03, 6.92], [-4.52, 6.38, 9.16], [-2.26, 7.97, 9.21], [-6.77, 4.8, 9.21], [-2.26, 9.58, 11.44], [-4.52, 11.18, 11.44], [-4.52, 7.98, 11.44], [-4.52, 6.38, 13.64], [-2.23, 7.96, 13.67], [-2.27, 11.17, 13.69], [-2.25, 9.54, 15.92], [-4.52, 11.22, 16.05], [-4.5, 7.96, 15.86], [-4.41, 6.22, 17.96], [-2.34, 7.99, 18.21], [-2.15, 11.02, 18.17], [-6.78, 9.58, 7.04], [-0.0, 4.73, 6.92], [-0.0, 1.64, 6.92], [-4.52, 12.77, 9.16], [-6.78, 7.97, 9.21], [2.26, 4.8, 9.21], [-6.77, 9.58, 11.44], [0.0, 4.79, 11.44], [0.0, 1.6, 11.44], [-4.49, 12.77, 13.68], [-6.75, 8.01, 13.71], [2.28, 4.78, 13.74], [2.3, 3.26, 16.07], [0.01, 4.84, 15.97], [0.12, 1.62, 15.89], [-8.68, 6.49, 18.14], [-6.37, 8.06, 18.23], [1.71, 4.43, 18.6], [-2.26, 3.19, 7.04], [-4.52, 4.73, 6.92], [-0.0, 8.03, 6.92], [-0.0, 6.38, 9.16], [2.26, 7.97, 9.21], [-2.26, 4.8, 9.21], [-2.26, 3.19, 11.44], [-4.52, 4.79, 11.44], [0.0, 7.98, 11.44], [0.01, 6.38, 13.69], [2.27, 7.94, 13.67], [-2.23, 4.78, 13.69], [-2.2, 3.12, 15.91], [-4.46, 4.7, 15.8], [0.01, 7.95, 15.99], [-0.05, 6.53, 18.35], [2.44, 7.71, 17.97], [-2.14, 4.66, 18.2], [-5.37, 4.89, 33.41], [-3.45, 2.89, 33.32], [-1.19, 4.22, 32.47], [-3.16, 5.52, 32.69], [-0.97, 8.55, 32.29], [-2.88, 10.03, 32.25], [-0.73, 6.43, 31.0], [-2.94, 2.99, 30.72], [-3.27, 7.52, 31.22], [-4.84, 5.12, 30.77], [-1.07, 9.01, 29.77], [-3.12, 10.32, 29.75], [-4.99, 7.11, 29.36], [-2.51, 5.27, 29.27], [-5.09, 4.82, 28.07], [-2.97, 7.82, 28.07], [-3.16, 2.75, 28.07], [-0.38, 6.7, 28.07], [-1.04, 4.21, 26.88], [-3.03, 5.61, 26.79], [-0.56, 8.66, 26.54], [-2.55, 10.06, 26.45], [-0.53, 6.45, 25.23], [-3.01, 3.1, 25.3], [-3.2, 7.53, 25.27], [-4.96, 5.16, 25.27], [-1.03, 9.0, 24.14], [-3.2, 10.22, 23.79], [-5.01, 6.98, 23.58], [-2.32, 5.21, 23.65], [-5.47, 4.81, 22.53], [-2.96, 7.9, 22.56], [-3.37, 2.98, 22.54], [-0.29, 6.92, 22.33], [-0.33, 4.77, 20.57], [-2.45, 5.82, 21.27], [0.05, 8.34, 20.31], [-2.08, 9.57, 20.46], [-2.07, 2.81, 20.15], [-4.24, 4.63, 20.18], [-0.86, 1.7, 33.41], [-7.96, 6.08, 33.32], [-5.71, 7.41, 32.47], [1.35, 2.33, 32.69], [3.55, 5.36, 32.29], [1.64, 6.84, 32.25], [-5.25, 9.62, 31.0], [-7.45, 6.18, 30.72], [1.24, 4.33, 31.22], [-0.33, 1.93, 30.77], [3.45, 5.82, 29.77], [1.4, 7.13, 29.75], [-0.47, 3.92, 29.36], [-7.03, 8.46, 29.27], [-0.57, 1.63, 28.07], [1.55, 4.63, 28.07], [-7.68, 5.94, 28.07], [-4.9, 9.89, 28.07], [-5.55, 7.4, 26.88], [1.49, 2.42, 26.79], [-5.08, 11.85, 26.54], [1.96, 6.87, 26.45], [-5.1, 9.61, 25.23], [-7.55, 6.27, 25.36], [1.28, 4.32, 25.18], [-0.44, 1.98, 25.22], [3.43, 5.72, 24.11], [1.57, 7.31, 23.95], [-0.39, 3.75, 23.32], [-7.02, 8.36, 23.66], [-0.91, 1.52, 22.39], [1.78, 4.5, 22.35], [-7.88, 6.02, 22.66], [-4.48, 10.19, 21.51], [-4.23, 7.79, 20.19], [-6.41, 8.71, 21.34], [-4.68, 12.46, 20.54], [1.94, 6.44, 20.5], [-6.54, 6.28, 20.32], [0.59, 2.23, 20.01]], "largest_force_eV_per_A": 0.041}, "notes_on_the_results": {"warnings": ["The joined cell has rearranged, moving an atom of Pt in Pt₃Ge by 1.8 Å, and another search could end elsewhere.", "In the joined cell, through much of the slab of Pt₃Ge, some distances between neighbours have changed by about 0.4 Å beyond any strain, so it may no longer have the structure that is named."]}, "run_times": ["structure search with the learned potential PET-MAD and D3 (134 atoms): 513 s on 16 vCPUs (AMD EPYC).", "r²SCAN+rVV10 relaxation of a slab in our DFT code, 7 runs (54 to 134 atoms): 49 to 2,292 s each on 16 vCPUs (Intel Xeon).", "r²SCAN+rVV10 single point of a slab in our DFT code, 7 runs (54 to 134 atoms): 78 to 549 s each on 16 vCPUs (Intel Xeon)."]}